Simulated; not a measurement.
{"material": "amorphous SiO₂/largely crystalline HfO₂ with an oxide layer of 50% Lu and 50% Yb", "family": "dipole layers between amorphous silica and largely crystalline hafnia", "design": {"dopant": "Lu", "codopant": "Yb", "share": 50}, "added_cations_1e14_per_cm2": {"Lu": 3.63, "Yb": 3.63}, "method": "Learned potentials made this structure. NEP89 quenched the two films, and PET-MAD relaxed them, and then, with every mass set to 25 u, melted the middle of the stack at 5000 K, held it at 3200 K for 4.5 ps, cooled it to 1400 K in 9 ps and then to 100 K, and relaxed it. r²SCAN in VASP at 420 eV (PAW, Γ point, dipole correction) then relaxed it for up to 12 steps, towards 0.12 eV/Å. Atoms tagged 0 stayed where the potentials put them, and those tagged 2 moved as one body. A threshold shift is the vacuum step of a blank, which is the same stack with a layer of HfO₂, less this stack's. The learned potential is poor for open 4f shells, so it melted Lu in place of Yb, and only the DFT relaxation tells the two apart. There Yb is trivalent, with its 4f electrons held in the core, so their levels are left out of the gap. Our DFT code has no PAW file of Eu, Gd or Yb with 4f in the core, so VASP calculated these cells. The undoped ones are our DFT code's.", "check_against_measurements": "This method missed its check: for six elements, differences between mean shifts were 0.32 V off, where 0.25 was allowed and predicting no change gives 0.44. That supports a large change's direction, and not its size. The other quantities are unchecked. No measured shift was compared for Lu. No measured shift was compared for Yb.", "limits": "There is no silicon channel, gate metal or fixed charge, and the layer was put at the interface by hand. The potentials have no explicit long-range electrostatics. PET-MAD's energies favour large dipoles more than r²SCAN's do, so it probably exaggerates differences between layers. The slab's free faces can set its gap. The melt's height is fixed by an assumed volume for each oxide, which the added thickness mostly repeats.", "note": "This is one small glass. Its step scatters from glass to glass by 0.6 to 1.2 V, depending on the layer, so only the mean of many is a prediction. A state's shares are of its weight inside VASP's PAW spheres, and another division would give other shares.", "zero_of_the_shifts": "The blank only adds HfO₂ to HfO₂, which should shift nothing, yet its vacuum step lies 0.26 ± 0.05 V from that of the stack with no layer, for an unknown cause. So the zero of these shifts is unsure by about that much, and those from the blank were mostly more negative than the measured ones.", "threshold_shift_of_all_cells_V": {"mean": -0.288, "standard_error": 0.083, "cells": 128, "mean_from_the_stack_with_no_layer": -0.023}, "r2SCAN": {"vacuum_step_hafnia_less_silica_eV": 0.359, "slab_gap_eV": 4.309, "highest_filled_state_shares": {"Si": 0.0, "O": 0.95, "Hf": 0.05, "Lu": 0.0, "Yb": 0.0}, "lowest_empty_state_shares": {"Si": 0.01, "O": 0.19, "Hf": 0.65, "Lu": 0.05, "Yb": 0.09}, "threshold_shift_V": -0.756, "largest_force_left_eV_per_angstrom": 0.157, "dopants": {"Lu": {"effective_coordination_number": 4.66, "oxygen_bond_angstrom": 2.148, "share_of_its_oxygens_on_Si": 0.63, "share_of_its_oxygens_on_Hf": 0.53}, "Yb": {"effective_coordination_number": 5.15, "oxygen_bond_angstrom": 2.179, "share_of_its_oxygens_on_Si": 0.58, "share_of_its_oxygens_on_Hf": 0.63}}, "Si_O_Si_bridges": 40, "oxygens_on_one_Si": 17, "O_O_bonds": 0}, "structure_from_the_learned_potentials": {"cell_angstrom": [10.5, 10.5, 30.0], "elements": "Si O O Si Si Si Si O O Si Si O Si O O O O O O Si O O Si O O O O Si O Si O Si O O O O O O Si O O O Si O Si O Si Si O Si O Si Si O O Si O O O O O O O Si O Si O O O O O O O O O O Hf O O O O O O Hf Hf O Hf Hf Hf Hf O Hf O O Hf Hf Hf O O O O O O Hf Hf O O O O O O O Hf O O Hf O O O O O Hf O Hf O O O O O O O Hf O Hf O Hf Hf O O O Hf O Hf Hf O O Lu O Yb Lu Lu O O O Yb O O Lu O Yb O Yb O O", "tags": "11100111110010101000110110011010100010101011100001110010100110110111010111121121121111111211121121112122112111212211122121112212122112112111221111111111111111111111", "positions_angstrom": [[4.382, 9.673, 15.538], [3.972, 2.317, 12.746], [4.029, 10.42, 11.986], [3.596, 3.694, 6.566], [5.059, 10.08, 8.385], [9.214, 3.721, 11.894], [1.931, 7.353, 11.562], [9.415, 9.814, 12.209], [1.379, 3.201, 13.578], [4.489, 9.122, 11.136], [6.963, 6.134, 8.153], [6.933, 4.547, 8.443], [9.839, 9.161, 10.838], [4.485, 0.013, 5.175], [4.312, 5.146, 13.74], [4.47, 0.942, 7.689], [2.829, 9.262, 15.221], [0.477, 1.61, 7.832], [4.698, 9.013, 7.238], [1.615, 8.083, 7.024], [6.576, 1.614, 12.85], [10.217, 5.869, 9.278], [4.222, 6.594, 6.518], [0.11, 4.377, 11.366], [8.125, 3.64, 10.69], [10.227, 4.294, 7.175], [6.672, 10.283, 8.552], [9.895, 7.435, 16.869], [1.701, 1.165, 11.967], [5.058, 1.201, 6.172], [8.53, 4.392, 13.169], [3.952, 9.093, 5.774], [10.013, 10.304, 9.661], [4.401, 7.62, 5.238], [2.312, 8.982, 5.815], [0.42, 6.954, 6.952], [3.436, 7.938, 11.393], [8.428, 6.353, 7.45], [4.296, 3.277, 9.672], [5.656, 6.439, 7.261], [0.759, 8.31, 11.017], [4.059, 3.789, 8.113], [3.282, 1.308, 11.635], [3.407, 1.956, 10.164], [7.246, 3.265, 9.357], [4.502, 2.638, 5.721], [7.608, 0.792, 7.653], [0.862, 3.185, 7.65], [8.03, 2.126, 8.524], [7.137, 7.59, 10.888], [6.048, 8.768, 11.327], [0.802, 4.973, 10.031], [9.959, 5.845, 7.691], [2.048, 3.235, 6.549], [8.616, 8.141, 10.503], [10.395, 0.1, 8.086], [6.66, 6.999, 9.461], [1.39, 3.783, 9.076], [3.802, 5.15, 5.917], [4.231, 9.637, 9.643], [0.562, 5.418, 15.199], [8.996, 0.065, 7.224], [1.879, 6.713, 13.042], [5.251, 1.792, 13.702], [0.916, 9.347, 7.825], [0.708, 1.808, 13.068], [5.819, 2.685, 9.805], [0.264, 8.572, 15.849], [6.688, 1.162, 6.337], [1.948, 5.939, 10.65], [2.917, 7.122, 7.433], [7.033, 6.476, 12.015], [3.96, 0.772, 20.793], [1.776, 3.406, 20.192], [3.72, 6.607, 16.182], [6.802, 0.287, 24.825], [4.786, 5.1, 15.748], [2.11, 1.653, 15.752], [8.732, 6.063, 23.185], [9.921, 2.249, 19.58], [3.398, 1.902, 18.371], [9.996, 4.023, 22.444], [4.109, 4.371, 10.841], [0.139, 0.146, 19.087], [1.817, 7.195, 19.2], [7.911, 0.224, 15.236], [3.574, 10.399, 18.92], [6.434, 4.027, 19.132], [0.325, 2.367, 21.441], [5.33, 5.863, 23.694], [5.116, 3.981, 17.588], [5.565, 2.28, 21.797], [3.136, 5.609, 19.602], [3.643, 9.454, 23.653], [7.093, 0.018, 19.885], [10.389, 5.929, 21.893], [7.669, 7.641, 22.479], [4.646, 3.583, 20.265], [8.706, 7.339, 15.677], [5.36, 9.542, 19.464], [6.715, 4.864, 24.668], [0.172, 0.796, 14.2], [0.435, 7.564, 22.949], [5.562, 9.906, 23.634], [5.082, 7.549, 20.032], [7.062, 8.273, 20.475], [7.476, 2.73, 22.735], [6.003, 6.404, 21.818], [9.187, 5.847, 17.557], [3.549, 7.761, 21.313], [2.054, 2.526, 22.569], [9.223, 7.46, 21.081], [2.807, 0.598, 22.397], [6.128, 7.934, 23.805], [6.666, 5.368, 15.006], [8.271, 6.857, 19.356], [0.161, 5.753, 19.836], [6.448, 0.319, 22.017], [4.688, 4.15, 22.671], [6.303, 6.253, 18.911], [3.576, 6.594, 24.197], [3.02, 4.216, 21.544], [0.778, 8.697, 20.045], [1.109, 10.412, 15.949], [8.611, 9.32, 23.096], [9.955, 0.855, 22.54], [7.38, 0.123, 17.921], [8.967, 2.45, 24.774], [3.051, 3.972, 16.3], [1.903, 5.689, 22.162], [4.523, 1.34, 23.221], [9.743, 4.156, 18.73], [10.143, 0.683, 17.167], [8.244, 0.979, 23.655], [7.92, 3.429, 17.904], [10.277, 9.32, 21.857], [8.369, 4.106, 23.87], [9.061, 10.162, 20.265], [1.31, 0.688, 20.623], [6.667, 2.052, 20.009], [2.526, 7.722, 22.952], [1.521, 9.653, 22.701], [2.959, 3.845, 18.51], [1.057, 3.546, 15.699], [3.473, 8.221, 18.784], [8.204, 4.892, 20.009], [6.336, 4.845, 12.984], [9.566, 3.193, 15.735], [8.787, 5.208, 15.262], [2.786, 4.622, 12.509], [7.446, 9.029, 16.33], [5.6, 8.676, 15.429], [9.03, 8.299, 18.021], [5.419, 2.94, 14.845], [8.437, 0.666, 13.306], [9.745, 2.216, 12.334], [4.678, 0.544, 14.605], [4.098, 2.001, 16.356], [4.407, 10.43, 17.005], [8.363, 1.662, 16.744], [0.945, 6.992, 17.444], [1.938, 7.144, 15.27], [1.004, 3.866, 17.744], [1.768, 10.118, 17.925]]}, "structure_after_r2SCAN": {"cell_angstrom": [10.5, 10.5, 30.0], "elements": "Si O O Si Si Si Si O O Si Si O Si O O O O O O Si O O Si O O O O Si O Si O Si O O O O O O Si O O O Si O Si O Si Si O Si O Si Si O O Si O O O O O O O Si O Si O O O O O O O O O O Hf O O O O O O Hf Hf O Hf Hf Hf Hf O Hf O O Hf Hf Hf O O O O O O Hf Hf O O O O O O O Hf O O Hf O O O O O Hf O Hf O O O O O O O Hf O Hf O Hf Hf O O O Hf O Hf Hf O O Lu O Yb Lu Lu O O O Yb O O Lu O Yb O Yb O O", "tags": "11100111110010101000110110011010100010101011100001110010100110110111010111121121121111111211121121112122112111212211122121112212122112112111221111111111111111111111", "positions_angstrom": [[4.476, 9.788, 15.604], [4.113, 2.389, 12.77], [4.185, 10.477, 12.006], [3.596, 3.694, 6.566], [5.059, 10.08, 8.385], [9.314, 3.776, 11.899], [1.981, 7.409, 11.574], [9.437, 9.887, 12.22], [1.485, 3.314, 13.631], [4.568, 9.147, 11.17], [6.963, 6.134, 8.153], [6.933, 4.547, 8.443], [9.869, 9.189, 10.871], [4.485, 0.013, 5.175], [4.427, 5.167, 13.739], [4.47, 0.942, 7.689], [2.919, 9.398, 15.27], [0.477, 1.61, 7.832], [4.698, 9.013, 7.238], [1.615, 8.083, 7.024], [6.736, 1.874, 12.974], [10.251, 5.878, 9.27], [4.222, 6.594, 6.518], [0.206, 4.449, 11.384], [8.239, 3.653, 10.673], [10.227, 4.294, 7.175], [6.672, 10.283, 8.552], [9.996, 7.564, 16.914], [1.837, 1.217, 12.08], [5.058, 1.201, 6.172], [8.647, 4.443, 13.189], [3.952, 9.093, 5.774], [10.021, 10.298, 9.661], [4.401, 7.62, 5.238], [2.312, 8.982, 5.815], [0.42, 6.954, 6.952], [3.484, 7.999, 11.44], [8.428, 6.353, 7.45], [4.305, 3.297, 9.683], [5.656, 6.439, 7.261], [0.807, 8.386, 11.069], [4.059, 3.789, 8.113], [3.404, 1.357, 11.692], [3.476, 1.945, 10.188], [7.289, 3.286, 9.382], [4.502, 2.638, 5.721], [7.608, 0.792, 7.653], [0.862, 3.185, 7.65], [8.03, 2.126, 8.524], [7.186, 7.566, 10.894], [6.114, 8.742, 11.363], [0.87, 5.019, 10.026], [9.959, 5.845, 7.691], [2.048, 3.235, 6.549], [8.677, 8.121, 10.574], [10.395, 0.1, 8.086], [6.701, 7.034, 9.443], [1.39, 3.783, 9.076], [3.802, 5.15, 5.917], [4.285, 9.617, 9.664], [0.665, 5.55, 15.239], [8.996, 0.065, 7.224], [1.953, 6.753, 13.052], [5.361, 1.911, 13.785], [0.916, 9.347, 7.825], [0.824, 1.912, 13.132], [5.851, 2.76, 9.868], [0.362, 8.706, 15.885], [6.688, 1.162, 6.337], [1.988, 6.035, 10.615], [2.917, 7.122, 7.433], [7.069, 6.398, 11.961], [4.01, 0.888, 20.822], [1.861, 3.538, 20.229], [3.814, 6.723, 16.09], [6.863, 0.433, 24.847], [4.875, 5.194, 15.769], [2.161, 1.785, 15.801], [8.793, 6.21, 23.207], [9.994, 2.419, 19.613], [3.502, 2.042, 18.412], [10.057, 4.169, 22.466], [4.021, 4.394, 10.818], [0.205, 0.26, 19.138], [1.896, 7.328, 19.269], [7.99, 0.366, 15.304], [3.649, 10.533, 18.958], [6.507, 4.173, 19.172], [0.387, 2.513, 21.475], [5.391, 6.01, 23.717], [5.201, 4.152, 17.64], [5.628, 2.435, 21.836], [3.216, 5.749, 19.633], [3.704, 9.601, 23.675], [7.152, 0.152, 19.939], [10.445, 6.076, 21.937], [7.73, 7.788, 22.501], [4.715, 3.727, 20.308], [8.795, 7.479, 15.717], [5.427, 9.685, 19.491], [6.776, 5.011, 24.691], [0.234, 0.907, 14.25], [0.496, 7.71, 22.971], [5.623, 10.052, 23.657], [5.152, 7.693, 20.065], [7.126, 8.427, 20.517], [7.537, 2.876, 22.758], [6.06, 6.56, 21.836], [9.292, 5.984, 17.582], [3.6, 7.9, 21.33], [2.115, 2.673, 22.592], [9.279, 7.595, 21.115], [2.868, 0.744, 22.42], [6.189, 8.08, 23.827], [6.775, 5.416, 15.043], [8.33, 7.015, 19.393], [0.234, 5.892, 19.883], [6.509, 0.465, 22.04], [4.749, 4.296, 22.694], [6.38, 6.429, 18.936], [3.637, 6.741, 24.219], [3.076, 4.355, 21.597], [0.843, 8.844, 20.07], [1.176, 10.547, 16.03], [8.672, 9.467, 23.118], [10.016, 1.001, 22.562], [7.47, 0.245, 17.979], [9.028, 2.597, 24.796], [3.146, 4.089, 16.342], [1.964, 5.836, 22.185], [4.584, 1.487, 23.244], [9.834, 4.311, 18.776], [10.201, 0.784, 17.218], [8.305, 1.125, 23.678], [7.99, 3.588, 17.956], [10.34, 9.468, 21.899], [8.43, 4.252, 23.892], [9.12, 10.314, 20.308], [1.345, 0.828, 20.675], [6.722, 2.187, 20.041], [2.587, 7.868, 22.975], [1.582, 9.8, 22.723], [3.056, 3.978, 18.578], [1.159, 3.696, 15.781], [3.529, 8.363, 18.824], [8.272, 5.061, 20.022], [6.449, 4.829, 13.065], [9.676, 3.344, 15.841], [8.899, 5.35, 15.308], [2.864, 4.716, 12.552], [7.561, 9.179, 16.396], [5.714, 8.804, 15.547], [9.128, 8.434, 18.065], [5.461, 3.044, 14.948], [8.564, 0.77, 13.37], [9.878, 2.284, 12.34], [4.797, 0.639, 14.642], [4.134, 2.112, 16.406], [4.465, 10.574, 17.052], [8.44, 1.804, 16.821], [1.055, 7.145, 17.497], [2.011, 7.291, 15.278], [1.102, 4.024, 17.797], [1.844, 10.287, 17.972]]}, "run_times": ["melt and quench of 2 cells with the learned potential PET-MAD, 64 runs (164 atoms): 2,031 to 5,452 s each on 4 vCPUs (AMD EPYC, Intel Xeon).", "r²SCAN relaxation in VASP, 128 runs (164 atoms): 2,058 to 8,592 s each on 16 vCPUs (AMD EPYC, Intel Xeon).", "HSE06 single point in VASP, 4 runs (164 atoms): 1,301 to 2,022 s each on 16 vCPUs (AMD EPYC, Intel Xeon)."]}